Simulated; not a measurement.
{"material": "amorphous La₀.₈Be₀.₂O₁.₄ on GaN", "family": "amorphous insulators on GaN and silicon carbide", "design": {"channel": "GaN", "host": "La", "guest": "Be", "share": 0.2, "nitrogen": 0}, "what": "one periodic stack of amorphous La₀.₈Be₀.₂O₁.₄ and GaN(0001), with two interfaces", "formula": "Be9Ga120La36H18N120O72", "method": "Quenched from the melt with the learned potential PET-MAD, and partly relaxed in r²SCAN with the channel's inner planes held. The barriers use this stack's line-up, HSE06 edges for the channel, and dielectric-dependent PBE0 edges for the vibrating glass. The channel is two mirrored halves, whose backs are capped with hydrogen and face each other across a gap.", "check_against_measurements": {"summary": "Barriers for holes were compared with 18 photoemission values from three groups, mostly of simple oxides on GaN. A change of insulator within one group's values was 0.63 eV off, against 1.03 eV for predicting no change, but among the metal oxides alone it was hardly better than predicting no change. Barriers for electrons failed the same check (1.6 eV off, no better than no change), and oxynitrides, the interface's own dipole and the other properties are unchecked.", "properties": {"barrier for holes": {"bar": "missed, with an error in a change of 0.63 eV, where 0.5 was allowed and predicting no change gives 1.03", "least_change_taken_as_resolved": "0.65 eV"}}, "failed": {"barrier for electrons": "an error in a change of 1.63 eV, against a bar of 0.50 and 1.60 for predicting no change"}}, "known_limit": "Against 12 measured cases on GaN and SiC, ten of this method's conduction edges were within about 0.8 eV, as often high as low. MgO's was about 3 eV too low, and that of an oxide of Al and Ti 1.5 eV too high. So a change in the barrier for electrons between insulators was no better than predicting none.", "caveats": ["By our own rule, a cell is partly crystallised if its cations' strongest Bragg peak is over half a perfect crystal's. Glassy ones have 0.15 to 0.4 of it, and some lie between.", "The hybrid's gaps of these glasses can miss those of real films by about 2 eV either way. Silica's is 9.9 eV against a measured 8.9 (Afanas'ev and Stesmans, 2000), and MgO's barriers on GaN are 2.3 eV for holes and 0.1 for electrons, against a measured 1.2 and 2.8 (Supardan and colleagues, 2019)."], "against_photoemission": "This very pair wasn't compared. In the check's La₂O₃ on GaN, the barrier for holes is 0.97 eV below one group's measured value. This design may miss by another amount.", "quench_ps": 13.8, "partly_crystallised": false, "strongest_bragg_peak_of_the_cations": 0.197, "barriers_ev": {"electrons": 1.297, "holes": 0.784}, "r2scan_gap_at_one_k_point_ev": 2.2, "largest_force_left_ev_angstrom": 0.06, "structure_from_learned_potential": {"lattice_angstrom": [[9.567, 5.524, 0.0], [-9.567, 5.524, 0.0], [0.0, 0.0, 47.828]], "sites_fractional": [["Ga", 0.9995, 0.5043, 0.5907], ["Ga", 0.1781, 0.834, 0.5856], ["Ga", 0.9947, 0.9913, 0.5867], ["Ga", 0.1668, 0.3354, 0.5777], ["Ga", 0.3334, 0.6664, 0.5855], ["Ga", 0.3305, 0.1679, 0.5855], ["Ga", 0.503, 0.5018, 0.5851], ["Ga", 0.6645, 0.8301, 0.5884], ["Ga", 0.5063, 0.0007, 0.5877], ["Ga", 0.6598, 0.3272, 0.5856], ["Ga", 0.827, 0.6582, 0.5869], ["Ga", 0.842, 0.1681, 0.5886], ["N", 0.1647, 0.6625, 0.5731], ["N", 0.3394, 0.0053, 0.5735], ["N", 0.1615, 0.1635, 0.573], ["N", 0.3357, 0.5009, 0.5722], ["N", 0.5004, 0.8329, 0.5732], ["N", 0.4964, 0.3321, 0.5717], ["N", 0.6672, 0.6679, 0.5728], ["N", 0.8319, 0.9969, 0.5739], ["N", 0.6735, 0.1667, 0.574], ["N", 0.8305, 0.4935, 0.5738], ["N", 0.0029, 0.8274, 0.5743], ["N", 0.0011, 0.3394, 0.5738], ["Ga", 0.1654, 0.6652, 0.5324], ["Ga", 0.3348, 0.0005, 0.5323], ["Ga", 0.1659, 0.164, 0.5312], ["Ga", 0.3359, 0.5024, 0.5309], ["Ga", 0.501, 0.8341, 0.5325], ["Ga", 0.5001, 0.3334, 0.5315], ["Ga", 0.6676, 0.6679, 0.5322], ["Ga", 0.8324, 0.9993, 0.5329], ["Ga", 0.6675, 0.1664, 0.5329], ["Ga", 0.8334, 0.4993, 0.5329], ["Ga", 0.0001, 0.8318, 0.5328], ["Ga", 0.9968, 0.3344, 0.532], ["N", 0.0, 0.5, 0.5189], ["N", 0.1667, 0.8333, 0.5189], ["N", 0.0, 0.0, 0.5189], ["N", 0.1667, 0.3333, 0.5189], ["N", 0.3333, 0.6667, 0.5189], ["N", 0.3333, 0.1667, 0.5189], ["N", 0.5, 0.5, 0.5189], ["N", 0.6667, 0.8333, 0.5189], ["N", 0.5, 0.0, 0.5189], ["N", 0.6667, 0.3333, 0.5189], ["N", 0.8333, 0.6667, 0.5189], ["N", 0.8333, 0.1667, 0.5189], ["Ga", 0.0, 0.5, 0.478], ["Ga", 0.1667, 0.8333, 0.478], ["Ga", 0.0, 0.0, 0.478], ["Ga", 0.1667, 0.3333, 0.478], ["Ga", 0.3333, 0.6667, 0.478], ["Ga", 0.3333, 0.1667, 0.478], ["Ga", 0.5, 0.5, 0.478], ["Ga", 0.6667, 0.8333, 0.478], ["Ga", 0.5, 0.0, 0.478], ["Ga", 0.6667, 0.3333, 0.478], ["Ga", 0.8333, 0.6667, 0.478], ["Ga", 0.8333, 0.1667, 0.478], ["N", 0.1667, 0.6667, 0.4646], ["N", 0.3333, 1.0, 0.4646], ["N", 0.1667, 0.1667, 0.4646], ["N", 0.3333, 0.5, 0.4646], ["N", 0.5, 0.8333, 0.4646], ["N", 0.5, 0.3333, 0.4646], ["N", 0.6667, 0.6667, 0.4646], ["N", 0.8333, 1.0, 0.4646], ["N", 0.6667, 0.1667, 0.4646], ["N", 0.8333, 0.5, 0.4646], ["N", 0.0, 0.8333, 0.4646], ["N", 1.0, 0.3333, 0.4646], ["Ga", 0.1667, 0.6667, 0.4237], ["Ga", 0.3333, 1.0, 0.4237], ["Ga", 0.1667, 0.1667, 0.4237], ["Ga", 0.3333, 0.5, 0.4237], ["Ga", 0.5, 0.8333, 0.4237], ["Ga", 0.5, 0.3333, 0.4237], ["Ga", 0.6667, 0.6667, 0.4237], ["Ga", 0.8333, 1.0, 0.4237], ["Ga", 0.6667, 0.1667, 0.4237], ["Ga", 0.8333, 0.5, 0.4237], ["Ga", 0.0, 0.8333, 0.4237], ["Ga", 1.0, 0.3333, 0.4237], ["N", 0.0, 0.5, 0.4103], ["N", 0.1667, 0.8333, 0.4103], ["N", 0.0, 0.0, 0.4103], ["N", 0.1667, 0.3333, 0.4103], ["N", 0.3333, 0.6667, 0.4103], ["N", 0.3333, 0.1667, 0.4103], ["N", 0.5, 0.5, 0.4103], ["N", 0.6667, 0.8333, 0.4103], ["N", 0.5, 0.0, 0.4103], ["N", 0.6667, 0.3333, 0.4103], ["N", 0.8333, 0.6667, 0.4103], ["N", 0.8333, 0.1667, 0.4103], ["Ga", 0.0, 0.5, 0.3694], ["Ga", 0.1667, 0.8333, 0.3694], ["Ga", 0.0, 0.0, 0.3694], ["Ga", 0.1667, 0.3333, 0.3694], ["Ga", 0.3333, 0.6667, 0.3694], ["Ga", 0.3333, 0.1667, 0.3694], ["Ga", 0.5, 0.5, 0.3694], ["Ga", 0.6667, 0.8333, 0.3694], ["Ga", 0.5, 0.0, 0.3694], ["Ga", 0.6667, 0.3333, 0.3694], ["Ga", 0.8333, 0.6667, 0.3694], ["Ga", 0.8333, 0.1667, 0.3694], ["N", 0.1667, 0.6667, 0.356], ["N", 0.3333, 1.0, 0.356], ["N", 0.1667, 0.1667, 0.356], ["N", 0.3333, 0.5, 0.356], ["N", 0.5, 0.8333, 0.356], ["N", 0.5, 0.3333, 0.356], ["N", 0.6667, 0.6667, 0.356], ["N", 0.8333, 1.0, 0.356], ["N", 0.6667, 0.1667, 0.356], ["N", 0.8333, 0.5, 0.356], ["N", 0.0, 0.8333, 0.356], ["N", 1.0, 0.3333, 0.356], ["H", 0.3333, 1.0, 0.3347], ["H", 0.1667, 0.1667, 0.3347], ["H", 0.3333, 0.5, 0.3347], ["H", 0.5, 0.8333, 0.3347], ["H", 0.6667, 0.6667, 0.3347], ["H", 0.6667, 0.1667, 0.3347], ["H", 0.8333, 0.5, 0.3347], ["H", 0.0, 0.8333, 0.3347], ["H", 1.0, 0.3333, 0.3347], ["Ga", 0.0025, 0.5071, 0.9992], ["Ga", 0.1703, 0.8396, 0.9955], ["Ga", 0.0099, 0.01, 0.9996], ["Ga", 0.1627, 0.3347, 0.9981], ["Ga", 0.3282, 0.6647, 0.9995], ["Ga", 0.3411, 0.1747, 0.998], ["Ga", 0.4988, 0.5086, 0.9987], ["Ga", 0.6827, 0.8379, 0.0023], ["Ga", 0.5067, 0.9956, 0.9998], ["Ga", 0.6728, 0.3289, 0.9995], ["Ga", 0.8295, 0.6589, 0.9999], ["Ga", 0.8352, 0.1679, 0.0104], ["N", 0.1669, 0.6738, 0.0127], ["N", 0.3389, 0.0033, 0.011], ["N", 0.1754, 0.1748, 0.013], ["N", 0.3284, 0.4987, 0.0128], ["N", 0.5047, 0.8283, 0.0129], ["N", 0.508, 0.3408, 0.0116], ["N", 0.6683, 0.6655, 0.0144], ["N", 0.8442, 0.0061, 0.0156], ["N", 0.6655, 0.163, 0.0151], ["N", 0.8342, 0.4966, 0.0138], ["N", 0.0006, 0.8346, 0.011], ["N", 0.0005, 0.3388, 0.014], ["Ga", 0.1669, 0.6686, 0.0537], ["Ga", 0.333, 0.0001, 0.053], ["Ga", 0.1685, 0.1683, 0.0538], ["Ga", 0.3331, 0.4999, 0.0538], ["Ga", 0.5, 0.8321, 0.054], ["Ga", 0.5009, 0.3347, 0.0532], ["Ga", 0.6666, 0.6653, 0.0546], ["Ga", 0.8348, 0.9983, 0.0563], ["Ga", 0.6638, 0.1664, 0.0559], ["Ga", 0.8335, 0.4995, 0.0543], ["Ga", 0.0007, 0.8331, 0.053], ["Ga", 0.0035, 0.3373, 0.0553], ["N", 0.0, 0.5, 0.0677], ["N", 0.1667, 0.8333, 0.0677], ["N", 0.0, 0.0, 0.0677], ["N", 0.1667, 0.3333, 0.0677], ["N", 0.3333, 0.6667, 0.0677], ["N", 0.3333, 0.1667, 0.0677], ["N", 0.5, 0.5, 0.0677], ["N", 0.6667, 0.8333, 0.0677], ["N", 0.5, 0.0, 0.0677], ["N", 0.6667, 0.3333, 0.0677], ["N", 0.8333, 0.6667, 0.0677], ["N", 0.8333, 0.1667, 0.0677], ["Ga", 0.0, 0.5, 0.1086], ["Ga", 0.1667, 0.8333, 0.1086], ["Ga", 0.0, 0.0, 0.1086], ["Ga", 0.1667, 0.3333, 0.1086], ["Ga", 0.3333, 0.6667, 0.1086], ["Ga", 0.3333, 0.1667, 0.1086], ["Ga", 0.5, 0.5, 0.1086], ["Ga", 0.6667, 0.8333, 0.1086], ["Ga", 0.5, 0.0, 0.1086], ["Ga", 0.6667, 0.3333, 0.1086], ["Ga", 0.8333, 0.6667, 0.1086], ["Ga", 0.8333, 0.1667, 0.1086], ["N", 0.1667, 0.6667, 0.122], ["N", 0.3333, 1.0, 0.122], ["N", 0.1667, 0.1667, 0.122], ["N", 0.3333, 0.5, 0.122], ["N", 0.5, 0.8333, 0.122], ["N", 0.5, 0.3333, 0.122], ["N", 0.6667, 0.6667, 0.122], ["N", 0.8333, 1.0, 0.122], ["N", 0.6667, 0.1667, 0.122], ["N", 0.8333, 0.5, 0.122], ["N", 0.0, 0.8333, 0.122], ["N", 1.0, 0.3333, 0.122], ["Ga", 0.1667, 0.6667, 0.1629], ["Ga", 0.3333, 1.0, 0.1629], ["Ga", 0.1667, 0.1667, 0.1629], ["Ga", 0.3333, 0.5, 0.1629], ["Ga", 0.5, 0.8333, 0.1629], ["Ga", 0.5, 0.3333, 0.1629], ["Ga", 0.6667, 0.6667, 0.1629], ["Ga", 0.8333, 1.0, 0.1629], ["Ga", 0.6667, 0.1667, 0.1629], ["Ga", 0.8333, 0.5, 0.1629], ["Ga", 0.0, 0.8333, 0.1629], ["Ga", 1.0, 0.3333, 0.1629], ["N", 0.0, 0.5, 0.1763], ["N", 0.1667, 0.8333, 0.1763], ["N", 0.0, 0.0, 0.1763], ["N", 0.1667, 0.3333, 0.1763], ["N", 0.3333, 0.6667, 0.1763], ["N", 0.3333, 0.1667, 0.1763], ["N", 0.5, 0.5, 0.1763], ["N", 0.6667, 0.8333, 0.1763], ["N", 0.5, 0.0, 0.1763], ["N", 0.6667, 0.3333, 0.1763], ["N", 0.8333, 0.6667, 0.1763], ["N", 0.8333, 0.1667, 0.1763], ["Ga", 0.0, 0.5, 0.2172], ["Ga", 0.1667, 0.8333, 0.2172], ["Ga", 0.0, 0.0, 0.2172], ["Ga", 0.1667, 0.3333, 0.2172], ["Ga", 0.3333, 0.6667, 0.2172], ["Ga", 0.3333, 0.1667, 0.2172], ["Ga", 0.5, 0.5, 0.2172], ["Ga", 0.6667, 0.8333, 0.2172], ["Ga", 0.5, 0.0, 0.2172], ["Ga", 0.6667, 0.3333, 0.2172], ["Ga", 0.8333, 0.6667, 0.2172], ["Ga", 0.8333, 0.1667, 0.2172], ["N", 0.1667, 0.6667, 0.2306], ["N", 0.3333, 1.0, 0.2306], ["N", 0.1667, 0.1667, 0.2306], ["N", 0.3333, 0.5, 0.2306], ["N", 0.5, 0.8333, 0.2306], ["N", 0.5, 0.3333, 0.2306], ["N", 0.6667, 0.6667, 0.2306], ["N", 0.8333, 1.0, 0.2306], ["N", 0.6667, 0.1667, 0.2306], ["N", 0.8333, 0.5, 0.2306], ["N", 0.0, 0.8333, 0.2306], ["N", 1.0, 0.3333, 0.2306], ["H", 0.3333, 1.0, 0.2519], ["H", 0.1667, 0.1667, 0.2519], ["H", 0.3333, 0.5, 0.2519], ["H", 0.5, 0.8333, 0.2519], ["H", 0.6667, 0.6667, 0.2519], ["H", 0.6667, 0.1667, 0.2519], ["H", 0.8333, 0.5, 0.2519], ["H", 0.0, 0.8333, 0.2519], ["H", 1.0, 0.3333, 0.2519], ["O", 0.5874, 0.0872, 0.6879], ["O", 0.6657, 0.829, 0.7926], ["La", 0.4786, 0.6356, 0.6558], ["O", 0.3139, 0.6707, 0.9611], ["La", 0.1837, 0.2115, 0.931], ["O", 0.927, 0.5443, 0.7637], ["O", 0.9167, 0.0898, 0.6816], ["Be", 0.5345, 0.1861, 0.7049], ["O", 0.5911, 0.8096, 0.6941], ["O", 0.6548, 0.9493, 0.846], ["La", 0.6101, 0.4334, 0.9405], ["O", 0.879, 0.3871, 0.6965], ["O", 0.2048, 0.6078, 0.8796], ["O", 0.5269, 0.2949, 0.6822], ["La", 0.131, 0.4021, 0.8526], ["O", 0.9212, 0.8954, 0.8568], ["O", 0.9893, 0.5193, 0.6291], ["La", 0.7771, 0.1615, 0.725], ["O", 0.7424, 0.1891, 0.8941], ["Be", 0.2778, 0.7459, 0.6388], ["La", 0.0393, 0.8011, 0.7708], ["O", 0.7, 0.8109, 0.9053], ["O", 0.738, 0.3628, 0.8559], ["La", 0.9115, 0.8343, 0.939], ["La", 0.7629, 0.744, 0.8252], ["O", 0.3943, 0.1379, 0.8315], ["La", 0.8575, 0.0438, 0.8825], ["O", 0.5436, 0.9895, 0.9623], ["O", 0.3275, 0.6569, 0.6236], ["La", 0.7841, 0.4428, 0.6548], ["O", 0.0339, 0.2649, 0.9018], ["O", 0.1761, 0.8538, 0.956], ["O", 0.3532, 0.6191, 0.826], ["O", 0.6214, 0.4865, 0.8129], ["La", 0.4584, 0.129, 0.7722], ["O", 0.6851, 0.2951, 0.9613], ["O", 0.8091, 0.6252, 0.9618], ["La", 0.7769, 0.5113, 0.7256], ["O", 0.5902, 0.6347, 0.8627], ["O", 0.1088, 0.9789, 0.7316], ["La", 0.0133, 0.7916, 0.646], ["O", 0.8131, 0.6385, 0.6249], ["O", 0.1616, 0.3166, 0.7952], ["O", 0.3032, 0.3402, 0.847], ["La", 0.4286, 0.0567, 0.9334], ["O", 0.6522, 0.164, 0.8054], ["Be", 0.6817, 0.6847, 0.8891], ["O", 0.5712, 0.5396, 0.723], ["O", 0.3307, 0.2003, 0.6245], ["La", 0.1243, 0.496, 0.6914], ["O", 0.3644, 0.0593, 0.7112], ["La", 0.6288, 0.759, 0.7449], ["La", 0.5896, 0.1128, 0.8533], ["La", 0.1139, 0.4866, 0.7671], ["O", 0.7239, 0.5786, 0.8992], ["O", 0.3945, 0.6277, 0.7668], ["O", 0.8363, 0.7353, 0.7433], ["La", 0.1599, 0.6679, 0.9291], ["O", 0.1714, 0.942, 0.8581], ["O", 0.5602, 0.9613, 0.7514], ["Be", 0.8692, 0.5926, 0.8978], ["O", 0.0016, 0.5052, 0.9607], ["O", 0.4978, 0.5376, 0.9602], ["O", 0.034, 0.495, 0.821], ["La", 0.8084, 0.0767, 0.8003], ["O", 0.5265, 0.0098, 0.6259], ["O", 0.4911, 0.4799, 0.6235], ["O", 0.6023, 0.3074, 0.6234], ["O", 0.359, 0.8817, 0.8416], ["La", 0.3962, 0.8516, 0.7154], ["O", 0.1537, 0.3618, 0.7283], ["La", 0.4374, 0.815, 0.797], ["O", 0.1503, 0.0106, 0.6774], ["La", 0.5234, 0.3863, 0.8618], ["O", 0.1115, 0.32, 0.961], ["O", 0.4839, 0.2537, 0.9018], ["O", 0.2229, 0.8385, 0.6241], ["La", 0.9036, 0.8907, 0.7043], ["O", 0.035, 0.0381, 0.9616], ["Be", 0.3101, 0.9904, 0.8435], ["O", 0.8901, 0.1768, 0.6258], ["Be", 0.4778, 0.3375, 0.6272], ["O", 0.8754, 0.66, 0.6842], ["Be", 0.2105, 0.0151, 0.7074], ["O", 0.0109, 0.9821, 0.6247], ["O", 0.0027, 0.9851, 0.7933], ["La", 0.3815, 0.3517, 0.7136], ["O", 0.0494, 0.0057, 0.9029], ["La", 0.5364, 0.7816, 0.9431], ["O", 0.6149, 0.2552, 0.7339], ["O", 0.7406, 0.8618, 0.9655], ["Be", 0.7923, 0.3422, 0.8846], ["La", 0.8953, 0.2979, 0.9389], ["O", 0.2943, 0.7508, 0.6707], ["O", 0.9984, 0.7381, 0.8924], ["La", 0.1329, 0.103, 0.8318], ["La", 0.4024, 0.0715, 0.6547], ["O", 0.2789, 0.4148, 0.6732], ["La", 0.3963, 0.4569, 0.7979], ["O", 0.4164, 0.86, 0.9086], ["O", 0.3495, 0.2624, 0.7615], ["La", 0.0877, 0.162, 0.757], ["O", 0.2857, 0.8933, 0.7774], ["O", 0.8457, 0.9992, 0.7388], ["O", 0.1865, 0.6458, 0.727], ["O", 0.937, 0.6893, 0.815], ["La", 0.8091, 0.4335, 0.8066], ["La", 0.7055, 0.0109, 0.6546], ["La", 0.0981, 0.1826, 0.6508], ["O", 0.3638, 0.1991, 0.9593], ["O", 0.6488, 0.8157, 0.6268], ["O", 0.9569, 0.166, 0.8404], ["La", 0.4493, 0.7474, 0.8687], ["Be", 0.0344, 0.8963, 0.8793], ["O", 0.9065, 0.2562, 0.7666], ["La", 0.1024, 0.7015, 0.8494], ["O", 0.8884, 0.4656, 0.9038]]}, "structure_after_r2scan": {"lattice_angstrom": [[9.567, 5.524, 0.0], [-9.567, 5.524, 0.0], [0.0, 0.0, 47.828]], "sites_fractional": [["Ga", 0.9987, 0.5025, 0.5911], ["Ga", 0.1757, 0.8331, 0.5857], ["Ga", 0.9936, 0.9917, 0.5867], ["Ga", 0.1669, 0.3354, 0.5781], ["Ga", 0.333, 0.6672, 0.5873], ["Ga", 0.3301, 0.1681, 0.5861], ["Ga", 0.5037, 0.501, 0.586], ["Ga", 0.6636, 0.8299, 0.5882], ["Ga", 0.5038, 0.9995, 0.5877], ["Ga", 0.6584, 0.326, 0.5858], ["Ga", 0.8282, 0.6592, 0.5867], ["Ga", 0.8401, 0.167, 0.5881], ["N", 0.1647, 0.6619, 0.5734], ["N", 0.3376, 0.0048, 0.5735], ["N", 0.1613, 0.1635, 0.5729], ["N", 0.3363, 0.502, 0.5731], ["N", 0.4986, 0.8318, 0.5732], ["N", 0.4958, 0.3321, 0.5717], ["N", 0.6668, 0.667, 0.5729], ["N", 0.8308, 0.9962, 0.5735], ["N", 0.6714, 0.1654, 0.5739], ["N", 0.8301, 0.4927, 0.5738], ["N", 0.0024, 0.8283, 0.5739], ["N", 0.0008, 0.3386, 0.5735], ["Ga", 0.1657, 0.6651, 0.5329], ["Ga", 0.3346, 0.0006, 0.5326], ["Ga", 0.166, 0.1641, 0.5315], ["Ga", 0.3364, 0.5031, 0.5316], ["Ga", 0.5004, 0.8337, 0.5328], ["Ga", 0.5, 0.3335, 0.5318], ["Ga", 0.6674, 0.6677, 0.5325], ["Ga", 0.8322, 0.9991, 0.5329], ["Ga", 0.6671, 0.1662, 0.533], ["Ga", 0.8333, 0.499, 0.5331], ["Ga", 0.0002, 0.8319, 0.5329], ["Ga", 0.997, 0.3345, 0.5321], ["N", 0.0, 0.5, 0.5189], ["N", 0.1667, 0.8333, 0.5189], ["N", 0.0, 0.0, 0.5189], ["N", 0.1667, 0.3333, 0.5189], ["N", 0.3333, 0.6667, 0.5189], ["N", 0.3333, 0.1667, 0.5189], ["N", 0.5, 0.5, 0.5189], ["N", 0.6667, 0.8333, 0.5189], ["N", 0.5, 0.0, 0.5189], ["N", 0.6667, 0.3333, 0.5189], ["N", 0.8333, 0.6667, 0.5189], ["N", 0.8333, 0.1667, 0.5189], ["Ga", 0.0, 0.5, 0.478], ["Ga", 0.1667, 0.8333, 0.478], ["Ga", 0.0, 0.0, 0.478], ["Ga", 0.1667, 0.3333, 0.478], ["Ga", 0.3333, 0.6667, 0.478], ["Ga", 0.3333, 0.1667, 0.478], ["Ga", 0.5, 0.5, 0.478], ["Ga", 0.6667, 0.8333, 0.478], ["Ga", 0.5, 0.0, 0.478], ["Ga", 0.6667, 0.3333, 0.478], ["Ga", 0.8333, 0.6667, 0.478], ["Ga", 0.8333, 0.1667, 0.478], ["N", 0.1667, 0.6667, 0.4646], ["N", 0.3333, 1.0, 0.4646], ["N", 0.1667, 0.1667, 0.4646], ["N", 0.3333, 0.5, 0.4646], ["N", 0.5, 0.8333, 0.4646], ["N", 0.5, 0.3333, 0.4646], ["N", 0.6667, 0.6667, 0.4646], ["N", 0.8333, 1.0, 0.4646], ["N", 0.6667, 0.1667, 0.4646], ["N", 0.8333, 0.5, 0.4646], ["N", 0.0, 0.8333, 0.4646], ["N", 1.0, 0.3333, 0.4646], ["Ga", 0.1667, 0.6667, 0.4237], ["Ga", 0.3333, 1.0, 0.4237], ["Ga", 0.1667, 0.1667, 0.4237], ["Ga", 0.3333, 0.5, 0.4237], ["Ga", 0.5, 0.8333, 0.4237], ["Ga", 0.5, 0.3333, 0.4237], ["Ga", 0.6667, 0.6667, 0.4237], ["Ga", 0.8333, 1.0, 0.4237], ["Ga", 0.6667, 0.1667, 0.4237], ["Ga", 0.8333, 0.5, 0.4237], ["Ga", 0.0, 0.8333, 0.4237], ["Ga", 1.0, 0.3333, 0.4237], ["N", 0.0, 0.5, 0.4103], ["N", 0.1667, 0.8333, 0.4103], ["N", 0.0, 0.0, 0.4103], ["N", 0.1667, 0.3333, 0.4103], ["N", 0.3333, 0.6667, 0.4103], ["N", 0.3333, 0.1667, 0.4103], ["N", 0.5, 0.5, 0.4103], ["N", 0.6667, 0.8333, 0.4103], ["N", 0.5, 0.0, 0.4103], ["N", 0.6667, 0.3333, 0.4103], ["N", 0.8333, 0.6667, 0.4103], ["N", 0.8333, 0.1667, 0.4103], ["Ga", 0.0, 0.5, 0.3694], ["Ga", 0.1667, 0.8333, 0.3694], ["Ga", 0.0, 0.0, 0.3694], ["Ga", 0.1667, 0.3333, 0.3694], ["Ga", 0.3333, 0.6667, 0.3694], ["Ga", 0.3333, 0.1667, 0.3694], ["Ga", 0.5, 0.5, 0.3694], ["Ga", 0.6667, 0.8333, 0.3694], ["Ga", 0.5, 0.0, 0.3694], ["Ga", 0.6667, 0.3333, 0.3694], ["Ga", 0.8333, 0.6667, 0.3694], ["Ga", 0.8333, 0.1667, 0.3694], ["N", 0.1667, 0.6667, 0.356], ["N", 0.3333, 1.0, 0.356], ["N", 0.1667, 0.1667, 0.356], ["N", 0.3333, 0.5, 0.356], ["N", 0.5, 0.8333, 0.356], ["N", 0.5, 0.3333, 0.356], ["N", 0.6667, 0.6667, 0.356], ["N", 0.8333, 1.0, 0.356], ["N", 0.6667, 0.1667, 0.356], ["N", 0.8333, 0.5, 0.356], ["N", 0.0, 0.8333, 0.356], ["N", 1.0, 0.3333, 0.356], ["H", 0.3333, 1.0, 0.3347], ["H", 0.1667, 0.1667, 0.3347], ["H", 0.3333, 0.5, 0.3347], ["H", 0.5, 0.8333, 0.3347], ["H", 0.6667, 0.6667, 0.3347], ["H", 0.6667, 0.1667, 0.3347], ["H", 0.8333, 0.5, 0.3347], ["H", 0.0, 0.8333, 0.3347], ["H", 1.0, 0.3333, 0.3347], ["Ga", 0.9996, 0.5058, 0.9991], ["Ga", 0.1687, 0.8398, 0.996], ["Ga", 0.0074, 0.007, 0.9994], ["Ga", 0.1584, 0.3322, 0.9979], ["Ga", 0.3227, 0.6617, 0.9994], ["Ga", 0.3374, 0.1747, 0.9984], ["Ga", 0.4967, 0.5095, 0.9992], ["Ga", 0.6778, 0.8372, 0.0022], ["Ga", 0.503, 0.9964, 0.9998], ["Ga", 0.6703, 0.3296, 0.9996], ["Ga", 0.8281, 0.6592, 0.9997], ["Ga", 0.835, 0.1676, 0.0095], ["N", 0.1638, 0.6729, 0.0129], ["N", 0.3367, 0.0041, 0.0117], ["N", 0.1713, 0.1729, 0.0132], ["N", 0.3249, 0.497, 0.0129], ["N", 0.5003, 0.8277, 0.0127], ["N", 0.5059, 0.3413, 0.0119], ["N", 0.6671, 0.6667, 0.0145], ["N", 0.842, 0.0049, 0.0154], ["N", 0.6649, 0.1628, 0.0148], ["N", 0.8322, 0.4967, 0.0139], ["N", 0.9991, 0.8332, 0.0116], ["N", 0.9989, 0.3392, 0.0143], ["Ga", 0.1663, 0.6685, 0.0536], ["Ga", 0.3326, 0.0002, 0.053], ["Ga", 0.1678, 0.168, 0.0537], ["Ga", 0.3323, 0.4995, 0.0536], ["Ga", 0.4993, 0.8318, 0.0538], ["Ga", 0.5006, 0.3349, 0.0531], ["Ga", 0.6667, 0.6655, 0.0545], ["Ga", 0.8349, 0.9986, 0.0559], ["Ga", 0.664, 0.1664, 0.0555], ["Ga", 0.8334, 0.4997, 0.0541], ["Ga", 0.0004, 0.8328, 0.0529], ["Ga", 0.003, 0.3372, 0.0551], ["N", 0.0, 0.5, 0.0677], ["N", 0.1667, 0.8333, 0.0677], ["N", 0.0, 0.0, 0.0677], ["N", 0.1667, 0.3333, 0.0677], ["N", 0.3333, 0.6667, 0.0677], ["N", 0.3333, 0.1667, 0.0677], ["N", 0.5, 0.5, 0.0677], ["N", 0.6667, 0.8333, 0.0677], ["N", 0.5, 0.0, 0.0677], ["N", 0.6667, 0.3333, 0.0677], ["N", 0.8333, 0.6667, 0.0677], ["N", 0.8333, 0.1667, 0.0677], ["Ga", 0.0, 0.5, 0.1086], ["Ga", 0.1667, 0.8333, 0.1086], ["Ga", 0.0, 0.0, 0.1086], ["Ga", 0.1667, 0.3333, 0.1086], ["Ga", 0.3333, 0.6667, 0.1086], ["Ga", 0.3333, 0.1667, 0.1086], ["Ga", 0.5, 0.5, 0.1086], ["Ga", 0.6667, 0.8333, 0.1086], ["Ga", 0.5, 0.0, 0.1086], ["Ga", 0.6667, 0.3333, 0.1086], ["Ga", 0.8333, 0.6667, 0.1086], ["Ga", 0.8333, 0.1667, 0.1086], ["N", 0.1667, 0.6667, 0.122], ["N", 0.3333, 1.0, 0.122], ["N", 0.1667, 0.1667, 0.122], ["N", 0.3333, 0.5, 0.122], ["N", 0.5, 0.8333, 0.122], ["N", 0.5, 0.3333, 0.122], ["N", 0.6667, 0.6667, 0.122], ["N", 0.8333, 1.0, 0.122], ["N", 0.6667, 0.1667, 0.122], ["N", 0.8333, 0.5, 0.122], ["N", 0.0, 0.8333, 0.122], ["N", 1.0, 0.3333, 0.122], ["Ga", 0.1667, 0.6667, 0.1629], ["Ga", 0.3333, 1.0, 0.1629], ["Ga", 0.1667, 0.1667, 0.1629], ["Ga", 0.3333, 0.5, 0.1629], ["Ga", 0.5, 0.8333, 0.1629], ["Ga", 0.5, 0.3333, 0.1629], ["Ga", 0.6667, 0.6667, 0.1629], ["Ga", 0.8333, 1.0, 0.1629], ["Ga", 0.6667, 0.1667, 0.1629], ["Ga", 0.8333, 0.5, 0.1629], ["Ga", 0.0, 0.8333, 0.1629], ["Ga", 1.0, 0.3333, 0.1629], ["N", 0.0, 0.5, 0.1763], ["N", 0.1667, 0.8333, 0.1763], ["N", 0.0, 0.0, 0.1763], ["N", 0.1667, 0.3333, 0.1763], ["N", 0.3333, 0.6667, 0.1763], ["N", 0.3333, 0.1667, 0.1763], ["N", 0.5, 0.5, 0.1763], ["N", 0.6667, 0.8333, 0.1763], ["N", 0.5, 0.0, 0.1763], ["N", 0.6667, 0.3333, 0.1763], ["N", 0.8333, 0.6667, 0.1763], ["N", 0.8333, 0.1667, 0.1763], ["Ga", 0.0, 0.5, 0.2172], ["Ga", 0.1667, 0.8333, 0.2172], ["Ga", 0.0, 0.0, 0.2172], ["Ga", 0.1667, 0.3333, 0.2172], ["Ga", 0.3333, 0.6667, 0.2172], ["Ga", 0.3333, 0.1667, 0.2172], ["Ga", 0.5, 0.5, 0.2172], ["Ga", 0.6667, 0.8333, 0.2172], ["Ga", 0.5, 0.0, 0.2172], ["Ga", 0.6667, 0.3333, 0.2172], ["Ga", 0.8333, 0.6667, 0.2172], ["Ga", 0.8333, 0.1667, 0.2172], ["N", 0.1667, 0.6667, 0.2306], ["N", 0.3333, 1.0, 0.2306], ["N", 0.1667, 0.1667, 0.2306], ["N", 0.3333, 0.5, 0.2306], ["N", 0.5, 0.8333, 0.2306], ["N", 0.5, 0.3333, 0.2306], ["N", 0.6667, 0.6667, 0.2306], ["N", 0.8333, 1.0, 0.2306], ["N", 0.6667, 0.1667, 0.2306], ["N", 0.8333, 0.5, 0.2306], ["N", 0.0, 0.8333, 0.2306], ["N", 1.0, 0.3333, 0.2306], ["H", 0.3333, 1.0, 0.2519], ["H", 0.1667, 0.1667, 0.2519], ["H", 0.3333, 0.5, 0.2519], ["H", 0.5, 0.8333, 0.2519], ["H", 0.6667, 0.6667, 0.2519], ["H", 0.6667, 0.1667, 0.2519], ["H", 0.8333, 0.5, 0.2519], ["H", 0.0, 0.8333, 0.2519], ["H", 1.0, 0.3333, 0.2519], ["O", 0.5761, 0.0959, 0.6868], ["O", 0.6433, 0.8243, 0.7908], ["La", 0.4881, 0.6371, 0.6564], ["O", 0.299, 0.6594, 0.9614], ["La", 0.1668, 0.2029, 0.93], ["O", 0.8991, 0.5484, 0.7633], ["O", 0.913, 0.1082, 0.6818], ["Be", 0.5242, 0.195, 0.7032], ["O", 0.6287, 0.8239, 0.6896], ["O", 0.6279, 0.9387, 0.8441], ["La", 0.5929, 0.4271, 0.9403], ["O", 0.867, 0.3912, 0.6954], ["O", 0.1774, 0.6018, 0.8785], ["O", 0.5132, 0.2996, 0.68], ["La", 0.1085, 0.4021, 0.849], ["O", 0.8972, 0.8897, 0.8569], ["O", 0.9887, 0.51, 0.6295], ["La", 0.7629, 0.1659, 0.7233], ["O", 0.7123, 0.1831, 0.8932], ["Be", 0.2749, 0.7508, 0.6399], ["La", 0.0124, 0.8025, 0.77], ["O", 0.6742, 0.812, 0.9046], ["O", 0.7132, 0.3614, 0.8555], ["La", 0.8817, 0.8288, 0.9375], ["La", 0.7326, 0.7414, 0.8255], ["O", 0.3709, 0.1349, 0.8327], ["La", 0.8354, 0.0431, 0.8813], ["O", 0.5279, 0.9893, 0.962], ["O", 0.3279, 0.6615, 0.6256], ["La", 0.7809, 0.4445, 0.6538], ["O", 0.0102, 0.2584, 0.9024], ["O", 0.182, 0.8575, 0.9568], ["O", 0.334, 0.6204, 0.8246], ["O", 0.5947, 0.4867, 0.8129], ["La", 0.4417, 0.1345, 0.7693], ["O", 0.6766, 0.2964, 0.9616], ["O", 0.8037, 0.6269, 0.962], ["La", 0.7612, 0.5188, 0.7237], ["O", 0.5603, 0.6272, 0.8637], ["O", 0.0942, 0.9843, 0.7314], ["La", 0.0112, 0.7993, 0.6472], ["O", 0.819, 0.6419, 0.6244], ["O", 0.1407, 0.3225, 0.7948], ["O", 0.2783, 0.337, 0.8458], ["La", 0.4078, 0.0508, 0.9331], ["O", 0.6277, 0.1607, 0.803], ["Be", 0.6554, 0.6822, 0.8895], ["O", 0.5487, 0.5453, 0.72], ["O", 0.3289, 0.201, 0.6247], ["La", 0.1109, 0.4981, 0.6898], ["O", 0.3507, 0.0717, 0.7116], ["La", 0.6091, 0.7654, 0.7426], ["La", 0.5708, 0.111, 0.85], ["La", 0.0875, 0.4902, 0.7659], ["O", 0.7041, 0.5831, 0.9007], ["O", 0.3709, 0.6405, 0.7641], ["O", 0.8158, 0.7399, 0.7418], ["La", 0.1452, 0.6697, 0.9286], ["O", 0.1498, 0.9411, 0.8595], ["O", 0.5442, 0.9636, 0.7494], ["Be", 0.8462, 0.5904, 0.8982], ["O", 0.9946, 0.5034, 0.9608], ["O", 0.4941, 0.5408, 0.9612], ["O", 0.0105, 0.4992, 0.8194], ["La", 0.7923, 0.0756, 0.797], ["O", 0.5147, 0.0026, 0.6258], ["O", 0.4971, 0.4798, 0.6244], ["O", 0.601, 0.3031, 0.6232], ["O", 0.3336, 0.8789, 0.8413], ["La", 0.3474, 0.8507, 0.7209], ["O", 0.1363, 0.3684, 0.7275], ["La", 0.4199, 0.8183, 0.7963], ["O", 0.1395, 0.019, 0.6772], ["La", 0.4948, 0.3821, 0.8614], ["O", 0.0949, 0.3058, 0.9617], ["O", 0.4439, 0.2588, 0.9035], ["O", 0.2143, 0.8364, 0.624], ["La", 0.8854, 0.8986, 0.7031], ["O", 0.0269, 0.024, 0.9615], ["Be", 0.2865, 0.9878, 0.8447], ["O", 0.8839, 0.1764, 0.6252], ["Be", 0.4779, 0.3343, 0.6289], ["O", 0.8628, 0.6639, 0.6832], ["Be", 0.1952, 0.0235, 0.7072], ["O", 0.007, 0.985, 0.6246], ["O", 0.987, 0.9914, 0.7926], ["La", 0.3652, 0.3506, 0.7116], ["O", 0.0241, 0.0022, 0.9026], ["La", 0.5177, 0.7806, 0.9433], ["O", 0.5996, 0.2643, 0.7325], ["O", 0.7249, 0.8644, 0.9653], ["Be", 0.7638, 0.337, 0.8842], ["La", 0.8814, 0.2992, 0.9375], ["O", 0.2821, 0.7676, 0.672], ["O", 0.9772, 0.7351, 0.8931], ["La", 0.113, 0.1011, 0.8317], ["La", 0.3905, 0.0637, 0.6551], ["O", 0.2716, 0.4198, 0.6726], ["La", 0.377, 0.4632, 0.7955], ["O", 0.3859, 0.8457, 0.9101], ["O", 0.3339, 0.2694, 0.7613], ["La", 0.0746, 0.1696, 0.756], ["O", 0.2688, 0.8908, 0.7711], ["O", 0.8305, 0.006, 0.7396], ["O", 0.1462, 0.6433, 0.7261], ["O", 0.9098, 0.6904, 0.815], ["La", 0.7832, 0.4362, 0.8054], ["La", 0.6978, 0.0131, 0.6542], ["La", 0.0895, 0.1893, 0.6501], ["O", 0.3535, 0.198, 0.9601], ["O", 0.647, 0.8165, 0.6262], ["O", 0.9317, 0.1628, 0.839], ["La", 0.4241, 0.7441, 0.8683], ["Be", 0.011, 0.8935, 0.8792], ["O", 0.8853, 0.2627, 0.7655], ["La", 0.0742, 0.6993, 0.8492], ["O", 0.8576, 0.4589, 0.9041]]}, "definitions": "The barrier for holes is the channel's valence edge less the insulator's, and that for electrons is the insulator's conduction edge less the channel's. By our own rule, the glass's valence edge passes over one filled level for every 20 anions, which in oxides usually puts it 0.2 to 0.7 eV under the highest, and with nitrogen can put it further. Its conduction edge passes over up to as many empty levels that are spread over fewer than ten atoms.", "run_times": ["r²SCAN and HSE06 on the channel's crystal (4 atoms): 11 s on 16 vCPUs (Intel Xeon).", "melt, quench and vibrations of the glass with PET-MAD, 6 runs (96 atoms): 1,559 to 2,398 s each on 4 vCPUs (AMD EPYC).", "r²SCAN relaxation of the glass in the DFT code, 6 runs (96 atoms): 263 to 1,312 s each on 16 vCPUs (Intel Xeon).", "levels of the glass in the DFT code, once with HSE06 and twice with dielectric-dependent PBE0, 6 runs (96 atoms): 370 to 572 s each on 16 vCPUs (Intel Xeon).", "melt and quench of the insulator on the channel with PET-MAD, 10 runs (285 atoms): 829 to 1,765 s each on 16 vCPUs (AMD EPYC, Intel Xeon).", "r²SCAN relaxation of the stack in the DFT code, 10 runs (375 atoms): 429 to 1,520 s each on 16 vCPUs (Intel Xeon)."]}